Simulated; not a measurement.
{"formula": "BaZn2Ga3", "space_group": "P6/mmm", "property": "optical response and colour of a metal", "method": {"name": "r²SCAN", "program": "dft", "known_error": "In our tests on 21 metals, its reflectance near 633 nm missed the measured one by 4 percentage points in the median, but by 19 to 28 in copper, TiN and AuAl₂, and in an earlier test by 38 in VN."}, "notes": ["The spectrum is that of independent particles, without local fields or spin–orbit coupling. The free electrons' damping isn't calculated, but taken as 0.1 eV. The transitions between bands are smeared by 0.1 eV, and their lifetimes, which would smooth peaks and dips, are left out.", "A reflectance is a flat surface's at normal incidence, and the colour is that of its mirror reflection in daylight. They and ε are means over polarisations. The film is free-standing and has that mean ε, and the sunlight is AM1.5G. The sphere is far smaller than the wavelength, and a value for a range is a mean over photon energy. The dip is the lowest clear local minimum from 390 to 750 nm, and its place is only rough.", "The lowest plasmon is taken as the first energy at which ε₁ rises through zero with an ε₂ under 2, or under 5 if that zero is sharp. The strongest peak of energy loss can lie far higher. Over 8 eV ε₁ often grazes zero, so the plasmon can be many eV wide, and another zero could have counted. Its energy hasn't been tested against measurement."], "structure": {"cell": {"a": 5.859, "c": 4.164}, "sites": [["Ba", "1a", 0, 0, 0], ["Zn", "2c", "1/3", "2/3", 0], ["Ga", "3g", 0.5, 0, 0.5]], "relaxed_in": "r²SCAN", "starting_structure": "a calculated one from the Alexandria database"}, "values": {"unscreened_plasma_energy_of_free_electrons_eV": 6.76, "least_unscreened_plasma_energy_over_polarisations_eV": 6.55, "polarisation_of_plasmon_and_onset": "none, as they are those of the mean ε", "lowest_plasmon_eV": 11.98, "interband_onset_eV": null, "reflectance_percent": {"450 nm": 70, "550 nm": 65, "633 nm": 65, "650 nm": 67}, "permittivity_at_633_nm": {"ε1": -10, "ε2": 21}, "dip_in_reflectance": {"wavelength_nm": 580, "reflectance_percent": 61}, "interband_ε2": {"0.5 eV": 73, "0.75 eV": 53, "1 eV": 38, "1.25 eV": 26, "1.5 eV": 28, "2 eV": 20, "3 eV": 13, "5 eV": 4.1}, "plasmonic_quality_−ε1/ε2_at_633_nm": 0.49, "colour_CIELAB": {"L*": 84, "a*": 0, "b*": -5, "C*": 5}, "sunlight_absorbed_by_an_opaque_piece_percent": 28, "daylight_through_a_10_nm_film_percent": 17, "width_of_hyperbolic_range_eV": 0.0, "absorption_of_a_small_sphere_in_water_um2_per_um3": {"400 to 700 nm": 11, "700 to 1350 nm": 3.7}, "mean_interband_ε2_from_800_to_2500_nm": 41}, "ground_state": {"method": "r²SCAN", "program": "dft", "energy_above_hull_meV_per_atom": 124, "magnetic_order": "none"}, "notes_on_the_results": {"notes": ["The free electrons' plasma energy is 6.76 eV (6.6 across c and 7.1 along c). With the transitions between bands, the lowest plasmon lies at 11.98 eV, where the mean ε₁ rises through zero and ε₂, with the free electrons' part, is 0.40.", "Up to 8 eV, the mean ε₂ of the transitions between bands has a local peak of 74 at 0.5 eV. It is already over 1 at 0.3 eV, the lowest energy that is looked at, so no onset is given. A clear window, in which it stays under 1 just above the plasmon, is looked for only where the plasmon lies under 5 eV.", "At 633 nm, depending on the polarisation, it reflects 67% across c and 62% along c, a contrast of 5 points.", "The absorption of a small sphere of it in water has no strong, clear peak between 0.5 and 5 eV, but rises to 101 μm² per μm³ by 5 eV. The sphere's plasmon needs ε₁ near −3.5 and a small ε₂."]}, "run_times": {"this_property": ["r²SCAN single point with independent-particle optics (6 atoms, 704 k-points, 80 bands, k·p interpolation between the k-points): 61 s on 4 vCPUs (Intel Xeon)."]}}